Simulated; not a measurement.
{"formula": "Cs2Cu2ThSe4", "space_group": "C2/m", "property": "band gap", "method": {"name": "HSE06, without phonons or spin–orbit coupling, but for the values that name the coupling", "program": "dft", "known_error": "In our tests on 80 compounds of Cu or Ag, HSE06 missed the measured gap by 0.35 eV on average, and was usually too narrow."}, "notes": ["The change that spin–orbit coupling makes to the gap is from HSE06 made self-consistent with it.", "Coordinates of k are in the reciprocal axes of the conventional cell."], "structure": {"cell": {"a": 15.228, "b": 4.202, "c": 8.364, "beta": 108.24}, "sites": [["Cs", "4i", 0.1411, 0, 0.5622], ["Cu", "4i", 0.3236, 0, 0.0156], ["Th", "2a", 0, 0, 0], ["Se", "4i", 0.1985, 0, 0.1548], ["Se", "4i", 0.4779, 0, 0.2285]], "relaxed_in": "r²SCAN+rVV10", "starting_structure": "a calculated one from the Alexandria database"}, "values": {"band_gap_eV": 1.61, "gap_type": "direct", "valence_top_at": "Γ", "conduction_bottom_at": "Γ", "least_direct_gap_eV": 1.61, "band_gap_with_spin_orbit_eV": 1.59, "least_direct_gap_with_spin_orbit_eV": 1.59}, "ground_state": {"method": "r²SCAN+rVV10", "program": "dft", "energy_above_hull_meV_per_atom": 0, "band_gap_eV": 1.02, "band_gap_with_spin_orbit_eV": 1.01, "magnetic_order": "none"}, "notes_on_the_results": {"notes": ["The valence bands are as high at the zone-boundary point k = (0, 0, 0.5), to within 0.01 eV."]}, "run_times": {"this_property": ["HSE06 single point with band energies, 2 runs (9 atoms): 15 s (16 k-points, bands at 1 k-point) and 33 s (80 k-points, bands at 4 k-points) on 16 vCPUs (Intel Xeon).", "HSE06+SOC single point with band energies (9 atoms, 16 k-points, bands at 1 k-point): 2.0 min on 16 vCPUs (Intel Xeon).", "Together these used 45 vCPU-minutes."]}}